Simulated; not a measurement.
{"step": "SiF2I* → SiF2* + I*", "face": "TaSi₂(10-12)", "about": "Part of a network of reactions for the thermal atomic layer deposition of TaSi2 on itself. The slab was cut from the crystal at rev-vdW-DF2's lattice (a = 4.800, c = 6.586 Å), and is 7.6 Å thick, with its lowest 52% of atoms held and Si outermost. In rev-vdW-DF2 it had the lowest surface energy of 24 endings of 6 low-index faces that aren't polar, each in its smallest cell, at chemical potentials midway between those of the film's equilibria with its two neighbouring solids. In rev-vdW-DF2's tests of this slab with Cl, CO and an adatom, a finer k-mesh than the energies' moved an energy of adsorption by up to 0.009 eV (0.6%), a wider cell (where the site was the same) by 0.01 eV (0.7%), and more held layers by 0.06 eV (3.8%), where the percentages are of those energies' mean size.", "method": "Plane-wave PAW DFT in our DFT code. rev-vdW-DF2 made the structures and vibrations, from starts that learned potentials proposed, and r²SCAN+rVV10, optB88-vdW and RPBE are single points on those structures. optB88-vdW is close kin to rev-vdW-DF2, so their agreement shows little, and RPBE has no dispersion, so it binds large fragments too weakly. A star marks what is adsorbed. Each fragment is alone in its cell on a clean face, where a film that grows is crowded and rough. Energies are electronic, with no zero-point energy unless they say so. The slab is Ta27Si60, with its lowest 45 atoms held, in a cell of 1.53 nm² by 22.5 Å, with a dipole correction. Its k-mesh is 2×2 shifted for structures and 3×3 shifted for energies, which are extrapolated from a Gaussian smearing of 0.2 eV. Each energy had a search for lower electronic states. rev-vdW-DF2's also tested for a magnet, and the other methods have spin only where it found one. Wavenumbers are with the slab held still, so by the reduced mass the stretch of a bond to one of its atoms is too low, by up to about half where that atom is much the lighter. Reactants and products are each at their lowest found, and apart, from runs that aren't among those timed here. Atoms count as bonded within 1.22 times the sum of their covalent radii plus 0.1 Å, and hollows of different stacking aren't told apart.", "search": "The learned potential PET-MAD began 18 scans and 40 guesses with the bonds half made, and refined the lowest, which it also tried at 24 other places. Another learned potential climbed from 32 copies of the lowest tops. DFT tried 3 of the lowest paths, and a lower one may exist. Moves between sites and conformers are taken to be faster than the step. One calculator jumped between all these structures, which is the likely cause of any warning on its trajectory's energy.", "known_errors": ["Against 15 barriers of small molecules on Ru, Rh, Ir and NiAl, derived from measurements (three are those of functionals that match molecular beams, one of them RPBE), the mean absolute error was 0.41 eV (46% of the mean size) in rev-vdW-DF2, 0.50 (55%) in r²SCAN+rVV10, 0.35 (39%) in optB88-vdW and 0.16 (18%) in RPBE. On average rev-vdW-DF2 put the 7 from the gas 0.56 eV (77%) too low, the 5 splittings on the surface 0.29 eV (31%) too low and the 3 recombinations 0.28 eV (22%) too high. In rev-vdW-DF2, 29 differences between them of over 0.2 eV (0.87 on average) were 58% off, and 86% had the right sign. So rev-vdW-DF2 missed our pass mark (0.2 eV and 25%, with differences under 50% off and 85% right in sign). RPBE met it. Trends between faces are barely tested. No measured case had a halogen, a precursor or a large ligand, or was on Mo or a silicide.", "A random 162 steps were searched again on PET-MAD alone, about three times as hard and from another seed. In rev-vdW-DF2 its top was over 0.1 eV lower (about 14% of a typical barrier) in 24, and that much higher in 11. Only 10 of the lower ones were converged saddles that lead to the products, and those were at most 0.5 eV lower.", "As a test of the program alone, VASP made r²SCAN+rVV10 single points on the same structures for 1099 steps of smaller fragments without spin. Its barriers differed from our DFT code's by a mean 0.004 eV (0.6% of their mean size), and by at most 0.03."], "outcome": "The top is a saddle that was converged on DFT's forces, with a negative curvature along its mode. DFT relaxations from its two sides gave the structures before and after it. Those could stop at 0.05 eV/Å, so either may be a shelf and no true minimum.", "top_above_the_reactants_eV": {"rev-vdW-DF2": 0.15, "r²SCAN+rVV10": 0.15, "optB88-vdW": 0.15, "RPBE": 0.15, "range": "0.00 eV, 0% of their mean size (0.00 eV without RPBE)"}, "reaction_energy_eV": {"rev-vdW-DF2": -0.28, "r²SCAN+rVV10": -0.33, "optB88-vdW": -0.28, "RPBE": -0.14, "range": "0.19 eV, 74% of their mean size (0.05 eV without RPBE)", "signs": "agree"}, "rates": {"about": "By transition-state theory, at kT/h over the highest in free energy of the top and the two sides, with no tunnelling, diffusion or count of equivalent paths. Where two fragments meet, a constant is per site, and is to be multiplied by both coverages. The adsorbate's atoms vibrate harmonically on a rigid slab, with imaginary modes and those under 50 cm⁻¹ raised to that, which understates the entropy of what is loosely bound.", "°C": [200, 300, 400], "forward": {"rev-vdW-DF2_zero_point_change_to_the_top_eV": -0.01, "rev-vdW-DF2_prefactor_over_the_top_at_300_°C_per_s": "5.0e+12", "log10_rate_constant_per_s": {"rev-vdW-DF2": [11.2, 11.5, 11.7], "r²SCAN+rVV10": [11.2, 11.5, 11.7], "optB88-vdW": [11.1, 11.4, 11.6], "RPBE": [11.1, 11.4, 11.6], "range": [0.1, 0.1, 0.1], "range_without_RPBE": [0.1, 0.1, 0.1]}}, "backward": {"rev-vdW-DF2_zero_point_change_to_the_top_eV": -0.01, "rev-vdW-DF2_prefactor_over_the_top_at_300_°C_per_s": "4.6e+12", "log10_rate_constant_per_s": {"rev-vdW-DF2": [8.2, 9.0, 9.5], "r²SCAN+rVV10": [7.6, 8.5, 9.1], "optB88-vdW": [8.2, 9.0, 9.5], "RPBE": [9.6, 10.2, 10.6], "range": [2.0, 1.7, 1.5], "range_without_RPBE": [0.6, 0.5, 0.4]}}}, "in_rev-vdW-DF2": {"apart": {"SiF2I*": "Si to 1 Ta; I to 1 Si and 1 Ta", "SiF2*": "Si to 1 Si and 1 Ta", "I*": "I to 1 Si and 2 Ta"}, "along_the_path": {"before": {"eV_against_the_top_on_the_structures_mesh": -0.14, "parting_Si2–I4_Å": 2.72, "bonded": "Si to 1 Ta; I to 1 Si and 1 Ta"}, "top": {"eV_against_the_top_on_the_structures_mesh": 0.0, "parting_Si2–I4_Å": 3.58, "bonded": "Si to 1 Si and 1 Ta; I to 1 Si and 1 Ta"}, "after": {"eV_against_the_top_on_the_structures_mesh": -0.02, "parting_Si2–I4_Å": 4.0, "bonded": "Si to 1 Si and 1 Ta; I to 1 Si and 1 Ta"}}, "at_the_top": {"bonds_to_the_slab_Å": {"Si2–Ta(s)": [2.49], "Si2–Si(s)": [2.86], "I4–Si(s)": [2.76], "I4–Ta(s)": [3.03]}, "own_bonds_Å": {"F1–Si2": 1.61, "Si2–F3": 1.61}, "bader_charge_e": -0.52, "bader_charges_e": {"F1": -0.86, "Si2": 1.58, "F3": -0.86, "I4": -0.39}, "work_function_eV": {"clean": 4.94, "with_it": 5.11}, "d_band_centre_of_the_bonded_atoms_when_clean_eV": 0.62, "largest_move_of_a_slab_atom_Å": 0.19, "wavenumbers_cm-1": "32i 39 44 55 64 95 169 194 221 367 823 844", "structure_Å": "F1 0.00 0.00 2.68; Si2 -1.08 -0.69 1.71; F3 -1.78 -1.71 2.73; I4 -3.54 1.90 1.74; Ta(s) -1.31 -0.52 -0.77; Si(s) 0.23 -2.49 -0.09; Ta(s) -2.72 2.39 -1.13; Si(s) -5.19 1.29 -0.39"}}, "notes_on_the_results": {"doubts": ["I* moves an atom of the slab by 1.39 Å, so it doesn't simply lie on the face as that was cut."]}, "run_times": ["a search for a fragment's poses with the learned potential PET-MAD (91 atoms): 194 s on 16 vCPUs (AMD EPYC).", "a search for a step's saddles with the learned potential PET-MAD (91 atoms): 539 s on 16 vCPUs (AMD EPYC).", "rev-vdW-DF2 search for a saddle and its ends in our DFT code, with the learned potential PET-MAD choosing the steps, 2 runs (91 atoms): 296 to 408 s each on 16 vCPUs (AMD EPYC).", "rev-vdW-DF2 relaxation of a slab in our DFT code (87 atoms): 36 s on 16 vCPUs (AMD EPYC).", "rev-vdW-DF2 single point on a slab in our DFT code, with a search for lower electronic states, 3 runs (87 to 91 atoms): 24 to 305 s each on 16 vCPUs (AMD EPYC).", "r²SCAN+rVV10 single point on a slab in our DFT code, with a search for lower electronic states, 2 runs (87 to 91 atoms): 109 to 158 s each on 16 vCPUs (AMD EPYC).", "optB88-vdW single point on a slab in our DFT code, with a search for lower electronic states, 2 runs (87 to 91 atoms): 45 to 62 s each on 16 vCPUs (AMD EPYC).", "RPBE single point on a slab in our DFT code, with a search for lower electronic states, 2 runs (87 to 91 atoms): 39 to 43 s each on 16 vCPUs (AMD EPYC).", "searches for saddles and their ends with a learned potential, and not DFT (91 atoms): 18 s on one shared H100.", "rev-vdW-DF2 force constants of an adsorbate by finite differences in our DFT code (91 atoms): 345 s on 16 vCPUs (AMD EPYC)."]}